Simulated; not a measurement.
{"formula": "Sr2YCu4O8", "space_group": "Cmmm", "property": "plasma frequency and Fermi velocity", "method": {"name": "r²SCAN", "program": "The DFT code and BoltzTraP2 26.3.1", "known_error": "In our tests on 28 metals, its plasma frequencies missed the measured ones by 13% in the median and were mostly too high, most of all in the magnets Fe and FeSn, at 1.7 and 2.6 times the measured."}, "notes": ["BoltzTraP2 interpolated the bands from 462 irreducible k-points. The sums over the Fermi surface are at 300 K, without spin–orbit coupling. The plasma frequency is Drude's, unscreened. All electrons are taken to have one mean free path λ, which isn't calculated. Correlations that make electrons heavier are left out.", "These are the figures of the magnetic order that is given, and can change much with that order.", "The remaining notes are on the crystal's structure and ground state.", "Without a U, r²SCAN can turn an insulating oxide or halide with moments into a metal.", "r²SCAN can give a metal moments that are too large, or that the real one lacks, and can choose the wrong order."], "caution": "Some of these results are doubtful; see the notes after them.", "values": {"plasma_frequency_eV": 2.39, "rms_fermi_velocity_1e5_m_per_s": 4.03, "resistivity_times_mean_free_path_1e-16_ohm_m2": 36.9, "lowest_plasma_frequency_eV": 0.71, "highest_plasma_frequency_eV": 3.9, "resistivity_times_mean_free_path_along_best_axis_1e-16_ohm_m2": 14.3, "resistivity_times_mean_free_path_along_worst_axis_1e-16_ohm_m2": 366}, "structure": {"cell": {"a": 3.838, "b": 26.408, "c": 3.743}, "sites": [["Sr", "4i", 0, 0.1351, 0], ["Y", "2a", 0, 0, 0], ["Cu", "4j", 0, 0.2871, 0.5], ["Cu", "4j", 0, 0.4368, 0.5], ["O", "4i", 0, 0.4459, 0], ["O", "4j", 0, 0.0553, 0.5], ["O", "4j", 0, 0.2158, 0.5], ["O", "4j", 0, 0.3558, 0.5]], "relaxed_in": "r²SCAN", "starting_structure": "a calculated one, made by putting other elements into a structure from the Materials Project or the Crystallography Open Database and relaxing it with the learned potential PET-OMat"}, "ground_state": {"method": "r²SCAN", "program": "dft", "energy_above_hull_meV_per_atom": 19, "magnetic_order": "antiferromagnetic"}, "notes_on_the_results": {"notes": ["The plasma frequency is 3.90 eV along a, 1.16 along c and 0.71 along b, with a root mean square of 2.39. On their own k-mesh, these sums have 0.17 states per eV and atom at the Fermi level.", "The resistivity times λ is 14.3 × 10⁻¹⁶ Ω m² along a, 115 along c and 366 along b, with a harmonic mean of 36.9.", "Its free electrons move almost only along one direction. Such a metal often opens a gap by a Peierls distortion, which needs a larger cell or less symmetry than the relaxation allows."]}, "run_times": {"this_property": ["r²SCAN single point with band energies, 8 runs (30 atoms, 242 k-points, spin-polarised): from 83 s (bands at 70 k-points) to 2.8 min (bands at 160 k-points) on 16 vCPUs (AMD EPYC), summing to 16 min.", "BoltzTraP2, band interpolation and Boltzmann transport, 3 runs (30 atoms, 10 bands): from 3 s (70 irreducible k-points) to 3 s (462 irreducible k-points) on 4 vCPUs (AMD EPYC), summing to 9 s.", "Together these used 4.3 vCPU-hours."]}}